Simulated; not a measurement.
{"formula": "Dy(IO3)3·2H2O", "space_group": "P-1", "property": "effective masses", "method": {"name": "r²SCAN+rVV10 without spin–orbit coupling or phonons, as the bare bands' conductivity masses, averaged over each edge's carriers at 300 K", "program": "Our DFT code and BoltzTraP2 26.3.1"}, "notes": ["A carrier's mass is the harmonic mean over directions.", "The distance to the next band is the least at one k-point, among the states within 0.1 eV of the edge.", "Spin–orbit coupling on its heavy atoms can change the masses markedly.", "Real 4f levels, which are left out, can lie within the gap, and then take the place of a band edge.", "Coordinates of k are in the reciprocal axes of the conventional cell.", "The remaining notes are on the crystal's structure and ground state.", "Dy is calculated as trivalent, with its 4f electrons held in the core, so their moment and levels are left out. Its PAW file is pslibrary's, regenerated with an added f projector that was set by agreement with VASP.", "The gap in r²SCAN+rVV10 is usually too narrow, but the 4f levels that are left out, above all Pr's and Tb's, can really lie inside a wide gap, and make the real one narrower still.", "The ground state's values with spin–orbit coupling are our DFT code's without it, plus the changes that VASP finds in r²SCAN, since our DFT code can't add it with our PAW files that hold 4f electrons in the core."], "caution": "Some of these results are doubtful; see the notes after them.", "structure": {"cell": {"a": 6.974, "b": 7.093, "c": 10.473, "alpha": 94.04, "beta": 104.65, "gamma": 109.48}, "sites": [["Dy", "2i", 0.1129, 0.4135, 0.2889], ["H", "2i", 0.1208, 0.2566, 0.9011], ["H", "2i", 0.1958, 0.0733, 0.893], ["H", "2i", 0.18, 0.0234, 0.3133], ["H", "2i", 0.2907, 0.0903, 0.2031], ["I", "2i", 0.2804, 0.7276, 0.0373], ["I", "2i", 0.2793, 0.3542, 0.6677], ["I", "2i", 0.3117, 0.8506, 0.5708], ["O", "2i", 0.0851, 0.63, 0.128], ["O", "2i", 0.0909, 0.8574, 0.6308], ["O", "2i", 0.1039, 0.8067, 0.9115], ["O", "2i", 0.1492, 0.7387, 0.3979], ["O", "2i", 0.227, 0.136, 0.267], ["O", "2i", 0.2242, 0.5597, 0.7488], ["O", "2i", 0.2419, 0.2204, 0.8945], ["O", "2i", 0.2886, 0.4667, 0.5166], ["O", "2i", 0.3935, 0.1134, 0.5425], ["O", "2i", 0.4394, 0.9716, 0.1402], ["O", "2i", 0.4368, 0.5487, 0.2435]], "relaxed_in": "r²SCAN+rVV10", "starting_structure": "a calculated one from the Materials Project"}, "values": {"electron_mass_mₑ": 2.0, "electron_masses_by_direction_mₑ": {"at 3° from [1−10]": 1.1, "at 16° from [111]": 2.0, "at 5° from [11−1]": 7.2}, "electron_mass_within_layers_mₑ": 2.0, "electron_density_of_states_mass_mₑ": 2.2, "effective_density_of_conduction_states_at_300_K_per_cm3": 8.2e+19, "conduction_bottom_at": "zone-boundary point k = (0.5, 0, 0)", "distance_to_the_next_conduction_band_eV": 0.23, "hole_mass_mₑ": 6.7, "hole_masses_by_direction_mₑ": {"at 11° from a": 2.9, "at 8° from b": 13, "at 3° from the normal to the ab plane": 44}, "hole_mass_within_layers_mₑ": 5.5, "hole_density_of_states_mass_mₑ": 9.3, "effective_density_of_valence_states_at_300_K_per_cm3": 7.2e+20, "valence_top_at": "near k = (−0.55, 0.2, 0.02)", "distance_to_the_next_valence_band_eV": 0.05}, "ground_state": {"method": "r²SCAN+rVV10", "program": "our DFT code", "energy_above_hull_meV_per_atom": 0, "magnetic_order_without_4f_moments": "none"}, "notes_on_the_results": {"notes": ["The valence band comes within 0.02 eV of its top at the zone-boundary point k = (0.5, 0, 0) too."], "on_the_method": {"known_error": "We have no test on bands as narrow as its holes', whose masses depend strongly on the functional, and whose real carriers often hop as small polarons."}}, "run_times": {"this_property": ["Our DFT code, r²SCAN+rVV10 single point with band energies, 6 runs (38 atoms, 24 k-points): from 9 s (bands at 1 k-point) to 53 s (bands at 320 k-points) on 16 vCPUs (AMD EPYC), summing to 3.5 min.", "BoltzTraP2, band interpolation and Boltzmann transport (38 atoms, 10 bands, 564 irreducible k-points): 8 s on 4 vCPUs (AMD EPYC).", "Together these used 56 vCPU-minutes."]}}